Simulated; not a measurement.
{"material": "CuPd(110) on SiO₂(0001) (quartz structure)", "family": "metal films on oxides and halides", "design": {"metal": "CuPd(110)", "substrate": "SiO2(0001)"}, "interface": "CuPd(110) on SiO₂(0001) (quartz structure)", "metal_structure": "caesium chloride", "model": "A clean film on a clean face, at 0 K. It is strained to a common cell with at least six of its atoms to a layer, and never to a smaller one or a multiple of that, even where the two lattices match, so it usually meets the face at many different sites. The work of adhesion is the work to part them, or twice the metal's surface energy if that is less. The contact angle follows from it by the Young–Dupré equation.", "method": "r²SCAN+rVV10 with PAW at 450 eV, in the DFT code. The learned potential PET-MAD searched for the face's reconstruction and the film's placing, and DFT relaxed the lowest that it found, with the ceramic's lower half held and the film's outer layers rigid. There is no dipole correction. Each material's crystal and surface energy, and an insulator's band edges, were calculated once beforehand, and aren't among this design's timed runs.", "check_against_measurements": {"summary": "The work of adhesion was compared with published wetting, mostly read at second hand (Harding 1970, Ogino 1973, Li 1992, Gladkikh 2015, and others). Nearly all is of liquid drops, whose works were divided by 0.78, the median ratio of the liquids' measured tensions to the calculated surface energies. On 46 pairs, changes were 0.73 J/m² off, against 0.84 for predicting none, but changes of substrate alone were no better than predicting none, and Fe, Co and Ni on silica came out about 1 J/m² too low. So the least change is supported only for a change of metal. A single contact angle, fitted to all pairs, does better, at 0.60. Pairs that reacted in the laboratory were left out, though some are allowed here, such as Ti on MgO. The angle was not scored, and the height and the barrier are unchecked. Three pairs that were found later, on Y₂O₃ and BaTiO₃, were missed by 0.4 to 0.6 J/m², and leave those figures nearly as they are. Only 16 of the listed crystals were compared, so the rest are unchecked, as are films of Sb, Bi and compounds.", "properties": {"work of adhesion": {"bar": "missed, with an error in a change of 0.73 J/m² where at most 0.45 was allowed, and 73% of signs right where 80% were needed", "least_change_taken_as_resolved": "0.8 J/m²"}}, "failed": {"a work of adhesion's change between two substrates": "an error in a change of 0.68 J/m², against a bar of 0.45 and 0.60 for predicting no change"}}, "warnings": ["The film is perfectly ordered, and none of its elements is let gather at a face. Its contact angle is only formal."], "work_of_adhesion_J_per_m2": 0.39, "work_to_part_J_per_m2": 0.39, "work_to_part_before_sides_relax_J_per_m2": 0.4, "work_to_part_by_PET_MAD_J_per_m2": 0.2, "contact_angle_degrees": 143, "metal_surface_energy_J_per_m2": 1.95, "ceramic_surface_energy_mean_of_both_faces_J_per_m2": 0.79, "first_layer_above_highest_ceramic_atom_angstrom": 2.88, "first_layer_to_nearest_ceramic_atom": {"Cu–O": {"least_angstrom": 3.09, "mean_angstrom": 3.22}, "Cu–Si": {"least_angstrom": 3.67, "mean_angstrom": 3.72}, "Pd–O": {"least_angstrom": 2.83, "mean_angstrom": 3.12}, "Pd–Si": {"least_angstrom": 3.72, "mean_angstrom": 3.98}}, "in_the_top_angstrom_of_a_cell_of_the_bare_face": "3 O and 2 Si", "area_angstrom2": 61.7, "film_principal_strains": [0.0566, -0.0614], "angle_as_laid_between_film_shortest_in_plane_bond_and_face_shortest_repeat_degrees": 0.0, "k_mesh": [5, 2, 1], "electron_barrier_with_HSE06_edges_eV": 2.59, "ceramic_HSE06_gap_on_its_mesh_eV": 7.9, "barrier_range_over_the_middle_atoms_eV": 0.13, "barrier_definition": "The bulk's HSE06 conduction edge, lined up on the electrostatic potential at the slab's middle atoms, less the slab's r²SCAN+rVV10 Fermi level. The range is the span of those atoms' line-ups. That span is between single sites of a thin, relaxed slab, and isn't the mean's error. In 173 test designs the innermost atoms alone moved the mean by at most about 0.25 eV.", "bulk_HSE06_and_r2SCAN_edges_seconds_on_16_CPUs": 21, "crystals": ["CuPd is indexed in Pm-3m, with a = 2.966 Å, as DFT relaxed it. It started from the Crystallography Open Database's entry 9008813, which PET-MAD relaxed first."], "structure_relaxed_by_PET_MAD": {"cell_angstrom": [[-2.436, 4.22, 0.0], [-9.746, -8.44, 0.0], [0.0, 0.0, 33.8]], "elements": ["O", "O", "O", "Si", "Si", "Si", "O", "O", "O", "O", "O", "O", "Si", "Si", "Si", "O", "O", "O", "O", "O", "O", "Si", "Si", "Si", "O", "O", "O", "O", "O", "O", "Si", "Si", "Si", "O", "O", "O", "O", "O", "O", "Si", "Si", "Si", "O", "O", "O", "O", "O", "O", "Si", "Si", "Si", "O", "O", "O", "O", "O", "O", "Si", "Si", "Si", "O", "O", "O", "O", "O", "O", "Si", "Si", "Si", "O", "O", "O", "O", "O", "O", "Si", "Si", "Si", "O", "O", "O", "Pd", "Pd", "Pd", "Pd", "Pd", "Cu", "Cu", "Cu", "Cu", "Cu", "Pd", "Pd", "Pd", "Pd", "Pd", "Cu", "Cu", "Cu", "Cu", "Cu", "Pd", "Pd", "Pd", "Pd", "Pd", "Cu", "Cu", "Cu", "Cu", "Cu", "Pd", "Pd", "Pd", "Pd", "Pd", "Cu", "Cu", "Cu", "Cu", "Cu"], "positions_angstrom": [[-7.899, -6.153, 5.584], [-3.026, 2.287, 5.584], [-5.462, -1.933, 5.584], [-8.488, -4.767, 6.124], [-1.179, -0.547, 6.124], [-6.052, -0.547, 6.124], [-9.962, -7.763, 5.731], [-5.089, 0.677, 5.731], [-7.525, -3.543, 5.731], [-9.951, -4.5, 5.5], [-2.642, -0.28, 5.5], [-7.515, -0.28, 5.5], [-10.864, -3.343, 6.151], [-3.554, 0.877, 6.151], [-5.991, -3.343, 6.151], [-8.633, -4.883, 7.738], [-1.324, -0.663, 7.738], [-6.196, -0.663, 7.738], [-10.732, -3.395, 7.778], [-3.422, 0.825, 7.778], [-5.859, -3.395, 7.778], [-9.812, -4.351, 8.711], [-2.503, -0.132, 8.711], [-7.375, -0.132, 8.711], [-10.775, -5.514, 9.27], [-3.466, -1.294, 9.27], [-8.338, -1.294, 9.27], [-9.106, -3.663, 9.984], [-1.797, 0.557, 9.984], [-4.233, -3.663, 9.984], [-8.447, -2.298, 10.525], [-1.138, 1.922, 10.525], [-3.574, -2.298, 10.525], [-9.405, -6.737, 11.128], [-4.532, 1.703, 11.128], [-6.968, -2.517, 11.128], [-6.96, -5.953, 11.708], [-2.087, 2.487, 11.708], [-4.524, -1.733, 11.708], [-8.44, -6.179, 12.306], [-3.567, 2.261, 12.306], [-6.004, -1.959, 12.306], [-8.946, -4.783, 12.946], [-1.623, -0.559, 12.951], [-6.501, -0.557, 12.939], [-8.429, -7.291, 13.493], [-3.552, 1.146, 13.491], [-5.988, -3.068, 13.495], [-9.929, -4.23, 14.097], [-2.611, -0.008, 14.1], [-5.049, -4.229, 14.092], [-10.786, -5.467, 14.685], [-3.455, -1.258, 14.676], [-8.341, -1.255, 14.66], [-9.131, -3.626, 15.372], [-1.829, 0.603, 15.385], [-4.253, -3.631, 15.373], [-8.598, -2.215, 15.912], [-1.3, 2.012, 15.936], [-3.718, -2.224, 15.922], [-9.772, -6.753, 16.904], [-4.885, 1.665, 16.894], [-7.318, -2.541, 16.87], [-7.203, -5.682, 16.912], [-2.338, 2.763, 16.944], [-4.759, -1.473, 16.924], [-9.643, -6.816, 18.514], [-4.768, 1.582, 18.504], [-7.199, -2.623, 18.48], [-1.34, 1.866, 19.217], [-3.789, -2.417, 19.187], [-8.652, -2.404, 19.164], [-11.513, -4.029, 18.97], [-4.168, 0.159, 18.947], [-6.596, -4.045, 18.928], [-2.326, 2.965, 18.543], [-4.746, -1.283, 18.523], [-7.172, -5.49, 18.51], [-3.821, 2.751, 19.093], [-6.247, -1.457, 19.064], [-8.666, -5.663, 19.078], [-6.442, 1.449, 21.888], [-14.589, -4.48, 21.99], [-7.777, -1.123, 21.972], [-9.281, -3.622, 21.954], [-13.261, -1.941, 21.914], [-9.09, 0.935, 21.996], [-7.56, 3.62, 22.035], [-10.571, -1.546, 22.002], [-11.944, -3.991, 22.01], [-13.526, -6.67, 21.995], [-8.155, 2.154, 24.08], [-4.186, 0.454, 24.139], [-9.586, -0.407, 24.1], [-11.031, -2.916, 24.126], [-12.555, -5.439, 24.07], [-6.874, 0.079, 24.041], [-5.476, 2.522, 24.025], [-8.35, -2.509, 24.06], [-12.288, -0.829, 24.018], [-13.691, -3.287, 24.065], [-6.166, 1.302, 26.203], [-14.45, -4.606, 26.203], [-7.628, -1.23, 26.203], [-9.09, -3.762, 26.203], [-12.988, -2.074, 26.203], [-8.846, 0.88, 26.203], [-7.384, 3.412, 26.203], [-10.308, -1.652, 26.203], [-11.77, -4.184, 26.203], [-13.231, -6.716, 26.203], [-8.115, 2.146, 28.3], [-4.217, 0.458, 28.3], [-9.577, -0.386, 28.3], [-11.039, -2.918, 28.3], [-12.5, -5.45, 28.3], [-6.897, 0.036, 28.3], [-5.435, 2.568, 28.3], [-8.359, -2.496, 28.3], [-12.257, -0.808, 28.3], [-13.719, -3.34, 28.3]]}, "structure_relaxed_by_DFT": {"cell_angstrom": [[-2.436, 4.22, 0.0], [-9.746, -8.44, 0.0], [0.0, 0.0, 33.8]], "elements": ["O", "O", "O", "Si", "Si", "Si", "O", "O", "O", "O", "O", "O", "Si", "Si", "Si", "O", "O", "O", "O", "O", "O", "Si", "Si", "Si", "O", "O", "O", "O", "O", "O", "Si", "Si", "Si", "O", "O", "O", "O", "O", "O", "Si", "Si", "Si", "O", "O", "O", "O", "O", "O", "Si", "Si", "Si", "O", "O", "O", "O", "O", "O", "Si", "Si", "Si", "O", "O", "O", "O", "O", "O", "Si", "Si", "Si", "O", "O", "O", "O", "O", "O", "Si", "Si", "Si", "O", "O", "O", "Pd", "Pd", "Pd", "Pd", "Pd", "Cu", "Cu", "Cu", "Cu", "Cu", "Pd", "Pd", "Pd", "Pd", "Pd", "Cu", "Cu", "Cu", "Cu", "Cu", "Pd", "Pd", "Pd", "Pd", "Pd", "Cu", "Cu", "Cu", "Cu", "Cu", "Pd", "Pd", "Pd", "Pd", "Pd", "Cu", "Cu", "Cu", "Cu", "Cu"], "positions_angstrom": [[-7.899, -6.153, 5.584], [-3.026, 2.287, 5.584], [-5.462, -1.933, 5.584], [-8.488, -4.767, 6.124], [-1.179, -0.547, 6.124], [-6.052, -0.547, 6.124], [-9.962, -7.763, 5.731], [-5.089, 0.677, 5.731], [-7.525, -3.543, 5.731], [-9.951, -4.5, 5.5], [-2.642, -0.28, 5.5], [-7.515, -0.28, 5.5], [-10.864, -3.343, 6.151], [-3.554, 0.877, 6.151], [-5.991, -3.343, 6.151], [-8.633, -4.883, 7.738], [-1.324, -0.663, 7.738], [-6.196, -0.663, 7.738], [-10.732, -3.395, 7.778], [-3.422, 0.825, 7.778], [-5.859, -3.395, 7.778], [-9.812, -4.351, 8.711], [-2.503, -0.132, 8.711], [-7.375, -0.132, 8.711], [-10.775, -5.514, 9.27], [-3.466, -1.294, 9.27], [-8.338, -1.294, 9.27], [-9.106, -3.663, 9.984], [-1.797, 0.557, 9.984], [-4.233, -3.663, 9.984], [-8.447, -2.298, 10.525], [-1.138, 1.922, 10.525], [-3.574, -2.298, 10.525], [-9.405, -6.737, 11.128], [-4.532, 1.703, 11.128], [-6.968, -2.517, 11.128], [-6.96, -5.953, 11.708], [-2.087, 2.487, 11.708], [-4.524, -1.733, 11.708], [-8.44, -6.179, 12.306], [-3.567, 2.261, 12.306], [-6.004, -1.959, 12.306], [-8.94, -4.776, 12.93], [-1.623, -0.554, 12.933], [-6.499, -0.552, 12.925], [-8.436, -7.304, 13.473], [-3.561, 1.134, 13.472], [-5.998, -3.082, 13.474], [-9.936, -4.241, 14.09], [-2.622, -0.02, 14.092], [-5.06, -4.24, 14.086], [-10.788, -5.498, 14.629], [-3.467, -1.284, 14.624], [-8.349, -1.281, 14.612], [-9.145, -3.633, 15.356], [-1.841, 0.592, 15.363], [-4.269, -3.638, 15.355], [-8.605, -2.216, 15.896], [-1.302, 2.006, 15.913], [-3.727, -2.225, 15.904], [-9.761, -6.754, 16.847], [-4.878, 1.672, 16.839], [-7.313, -2.532, 16.823], [-7.213, -5.667, 16.863], [-2.342, 2.775, 16.886], [-4.768, -1.456, 16.874], [-9.642, -6.824, 18.472], [-4.767, 1.591, 18.464], [-7.2, -2.616, 18.447], [-1.358, 1.83, 19.126], [-3.8, -2.429, 19.107], [-8.668, -2.417, 19.088], [-11.487, -4.033, 18.891], [-4.154, 0.167, 18.876], [-6.588, -4.041, 18.86], [-2.324, 2.963, 18.499], [-4.749, -1.274, 18.487], [-7.182, -5.484, 18.476], [-3.828, 2.776, 19.019], [-6.257, -1.436, 19.002], [-8.684, -5.649, 19.011], [-6.447, 1.437, 21.905], [-14.572, -4.483, 22.01], [-7.743, -1.151, 22.013], [-9.268, -3.631, 21.988], [-13.271, -1.921, 21.94], [-9.082, 0.889, 22.024], [-7.537, 3.619, 22.075], [-10.56, -1.56, 22.049], [-11.932, -3.959, 22.056], [-13.52, -6.68, 22.041], [-8.158, 2.15, 24.093], [-4.166, 0.434, 24.174], [-9.582, -0.412, 24.129], [-11.016, -2.927, 24.163], [-12.564, -5.43, 24.09], [-6.87, 0.08, 24.067], [-5.472, 2.498, 24.032], [-8.352, -2.515, 24.089], [-12.284, -0.843, 24.045], [-13.696, -3.278, 24.082], [-6.172, 1.301, 26.217], [-14.456, -4.607, 26.217], [-7.634, -1.231, 26.217], [-9.096, -3.763, 26.217], [-12.994, -2.075, 26.217], [-8.852, 0.879, 26.217], [-7.391, 3.411, 26.217], [-10.314, -1.653, 26.217], [-11.776, -4.185, 26.217], [-13.238, -6.717, 26.217], [-8.122, 2.145, 28.314], [-4.223, 0.457, 28.314], [-9.583, -0.387, 28.314], [-11.045, -2.919, 28.314], [-12.507, -5.451, 28.314], [-6.903, 0.035, 28.314], [-5.442, 2.567, 28.314], [-8.365, -2.497, 28.314], [-12.263, -0.809, 28.314], [-13.725, -3.341, 28.314]]}, "run_times": ["search of a film's placings with PET-MAD (121 atoms): 69 s on 16 vCPUs (AMD EPYC).", "r²SCAN+rVV10 relaxation of a slab, 5 runs (40 to 121 atoms): 62 to 651 s each on 16 vCPUs (AMD EPYC, Intel Xeon).", "r²SCAN+rVV10 levels of a slab (121 atoms): 70 s on 16 vCPUs (AMD EPYC)."]}